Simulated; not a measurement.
{"material": "amorphous Ge₁₅S₇₀Te₁₅", "nominal_atomic_percent": {"Ge": 15.0, "S": 70.0, "Te": 15.0}, "how_its_cells_were_made": "A learned potential (a NEP) cooled 6 melts of about 100 atoms (starting temperature 1200 K) at 0.7 K/ps, under 0.3 GPa, and another, PET-MAD, annealed them. VASP, in r²SCAN+rVV10 without spin, then relaxed each glass's atoms and volume at 0 K. The melts were cooled under a load, which was chosen to bring six trial glasses near their measured densities. So fast a quench leaves more disorder than a real glass has, and the composition may really crystallise or unmix.", "cells": 6, "density": {"method": "The volume that VASP's r²SCAN+rVV10 gave after the learned potential's quench.", "known_error": "It was about 4% under the measured density in 32 chalcogenide glasses and films.", "g_per_cm3": 3.07}, "thermal_conductivity": {"method": "Calculated by the harmonic theory of Allen and Feldman, in r²SCAN+rVV10 without spin, by our plane-wave PAW DFT code. That relaxed each cell's atoms again at its volume, to 0.003 eV/Å, and found its force constants by perturbation theory, at 300 eV and Γ. They were interpolated to 4×4×4 wavevectors, with the long-ranged forces of the Born charges. Those forces are left out in cells 1 and 3, where the filled and empty levels at that k-point, which may be a defect's, lie within 0.5 eV, and the levels there are smeared by 0.05 eV. A mode's diffusivity sums its couplings to the others by the heat flux, and we gave that sum's delta function a Gaussian's standard deviation of 0.54 to 0.55 meV, which is four spacings of the lower half of the modes. The modes have Bose–Einstein statistics, and the structure is frozen at every temperature. Anharmonicity, the long free paths of sound waves, any electrons' heat and a film's interfaces are left out.", "known_error": "It usually reads low, and it failed its check on changes. For about 35 chalcogenide glasses and films at room temperature, it gave a median of about 0.75 of the measured value, and 0.6 to 1.15 for eight in ten. Most bulk selenides read about 0.7, as did Ge₂Sb₂Te₅, the best-measured film, while one laboratory's films and two Te-rich glasses mostly read high. It followed the changes among bulk Ge–Ga–Se glasses, but among like tellurides it did worse than assuming none. Other temperatures are unchecked, and many such glasses soften or crystallise below 600 K.", "numerical_tests": "In tests on about ten chalcogenide cells, another k-point moved the value at 300 K by up to 4%, and the recommended 500 eV by about 1% at most. Leaving out the Born charges' forces lowered it by 2 to 6%. VASP's force constants, with our own sum, gave 7% more in one cell. Twice the atoms moved GeSe₂'s by −1 ± 3%.", "cautions": ["Some of these results are doubtful; see the notes after them."], "at_300_k_w_per_m_k": 0.154, "its_standard_error_over_the_cells": 0.004, "by_cell_at_300_k_w_per_m_k": {"1": 0.165, "2": 0.155, "3": 0.166, "4": 0.14, "5": 0.148, "6": 0.149}, "thermal_diffusivity_at_300_k_mm2_per_s": 0.117, "by_temperature_w_per_m_k": {"100 K": 0.134, "150 K": 0.144, "200 K": 0.149, "250 K": 0.152, "300 K": 0.154, "400 K": 0.155, "500 K": 0.156, "600 K": 0.157}, "notes_on_the_results": {"cautions": ["In cell 1, some interpolated modes away from Γ are imaginary, and are left out."]}}, "minimum_thermal_conductivity": {"method": "Cahill and Pohl's formula, for comparison, with the speeds of sound from Voigt's averages of VASP's r²SCAN+rVV10 elastic constants. For those a learned potential proposed how the ions follow a strain.", "known_error": "It reads high. For about 35 chalcogenides, the value at 300 K was a median 1.3 times the measured one, and 1.1 to 2.1 for eight in ten. Such cells' Young's moduli average about 14% under the measured ones, so the speeds are probably a little low.", "longitudinal_and_transverse_speeds_km_per_s": [2.44, 1.31], "at_300_k_w_per_m_k": 0.3, "at_high_temperature_w_per_m_k": 0.3}, "thermodynamics": {"method": "Our harmonic sums over the same r²SCAN+rVV10 modes of our DFT code, at constant volume.", "known_error": "They weren't checked against measurements. They leave out anharmonicity, expansion, the glass transition and the configurational entropy.", "heat_capacity_j_per_g_k": {"100 K": 0.265, "150 K": 0.336, "200 K": 0.38, "250 K": 0.408, "300 K": 0.426, "400 K": 0.445, "500 K": 0.456, "600 K": 0.461}, "vibrational_entropy_at_300_k_j_per_k_and_mole_of_atoms": 34.4, "zero_point_energy_mev_per_atom": 38.6}, "vibrations": {"method": "Our sums over the same harmonic r²SCAN+rVV10 modes and Allen–Feldman diffusivities of our DFT code, with the cells pooled. A participation ratio is 1 where all atoms share a mode's energy equally.", "known_error": "They weren't checked against measurements. In four cells of various glasses, VASP's wavenumbers agreed within about 5 cm⁻¹ (root mean square). So small a cell describes the lowest band poorly, and overstates a localised mode's participation ratio.", "columns": ["per cent of the modes", "their mean diffusivity in mm²/s", "per cent of the conductivity at 300 K", "their mean participation ratio at Γ", "per cent of the infrared intensity at Γ, by the Born charges of cells 2, 4, 5 and 6"], "by_wavenumber_per_cm": {"0 to 50": [12.6, 0.345, 41.1, 0.34, 0.8], "50 to 100": [18.0, 0.182, 30.8, 0.39, 2.9], "100 to 150": [15.4, 0.108, 15.4, 0.34, 6.0], "150 to 200": [12.2, 0.059, 6.5, 0.23, 9.0], "200 to 250": [4.9, 0.018, 0.8, 0.09, 3.5], "250 to 300": [3.5, 0.011, 0.3, 0.04, 7.1], "300 to 350": [9.7, 0.021, 1.5, 0.09, 17.6], "350 to 400": [11.5, 0.031, 2.6, 0.13, 37.5], "400 to 450": [6.6, 0.019, 0.9, 0.09, 13.4], "450 to 500": [4.5, 0.001, 0.0, 0.03, 1.9], "500 to 550": [1.0, 0.001, 0.0, 0.03, 0.3], "550 to 600": [0.1, 0.0, 0.0, 0.02, 0.0]}}, "dielectric_response": {"method": "Perturbation theory in r²SCAN+rVV10 by our DFT code, on one shifted k-point, with the ions' part from the harmonic modes at Γ. One soft mode can dominate that part in a cell, so these are medians over cells 2, 4, 5 and 6.", "known_error": "These weren't checked against measurements, and defect levels in a quenched cell's gap can inflate them. In 99 chalcogenide cells the electronic constant was a median 6% above that of a method in VASP, and the static one 9%. In cell 6, the program warned that the k-points may be too few for this response.", "electronic_dielectric_constant": 6.03, "static_dielectric_constant": 8.78, "mean_born_charges_e": {"Ge": 2.6, "S": -0.79, "Te": 1.07}}, "run_times": ["r²SCAN+rVV10 relaxation, perturbation theory and Allen–Feldman sums in our DFT code, 2 runs (100 atoms): 539 to 633 s each on 16 vCPUs (AMD EPYC).", "r²SCAN+rVV10 relaxation, perturbation theory with a field and Allen–Feldman sums in our DFT code, 4 runs (100 atoms): 576 to 759 s each on 16 vCPUs (AMD EPYC)."]}